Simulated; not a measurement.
{"formula": "CaSeF6", "space_group": "R-3", "property": "Seebeck coefficient against doping and temperature", "of": {"carriers": "holes"}, "method": {"name": "Boltzmann equation at a constant relaxation time, on HSE06's bands with spin–orbit coupling, as our own script fitted them to its levels and r²SCAN's", "program": "The DFT code and BoltzTraP2 26.3.1", "known_error": "In our only tests with gaps over 1 eV in r²SCAN, on three oxides and TiCoSb, whose gaps reach 2.2 eV, it fell short of all 14 measured coefficients, typically by a third."}, "notes": ["BoltzTraP2 interpolated the bands from 80 k-points that symmetry leaves distinct, and misses further points near the edges by about 1 meV.", "Each mass is that of one parabolic band with as many holes and the same conductivity or Seebeck coefficient.", "The values without an axis are for grains of all orientations side by side.", "While one sign of carrier conducts, the coefficient depends on how the relaxation time changes with energy, and not on its length. The second set of values has scattering in proportion to the density of states, which in doped crystals missed measurements by more, nearly always falling short, and sometimes had the wrong sign.", "Doping only moves the Fermi level in the static crystal's bands, which is crude at 10²¹ per cm³. Phonon drag and polarons are left out, and whether the crystal can be so doped or so heated isn't calculated.", "The remaining notes are on the crystal's structure and ground state.", "The gap of a halide in r²SCAN is typically 25 to 35% too narrow, by our tests."], "caution": "Some of these results are doubtful; see the notes after them.", "values": {"net_doping_per_cm3": [1e+18, 1e+19, 1e+20, 1e+21], "seebeck_coefficient_microvolt_per_K": {"300 K": [707, 509, 319, 155], "600 K": [796, 598, 400, 205], "900 K": [818, 620, 421, 221]}, "seebeck_coefficient_with_scattering_by_density_of_states_microvolt_per_K": {"300 K": [575, 378, 189, 53], "600 K": [711, 513, 316, 136], "900 K": [771, 573, 375, 184]}, "seebeck_coefficient_by_axis_microvolt_per_K": {"a": {"300 K": [709, 511, 320, 156], "600 K": [797, 599, 401, 205], "900 K": [818, 620, 421, 221]}, "c": {"300 K": [704, 507, 316, 154], "600 K": [795, 597, 399, 204], "900 K": [818, 619, 421, 220]}}, "conductivity_over_relaxation_time_1e18_per_ohm_m_s": {"300 K": [0.008, 0.08, 0.78, 6.6], "600 K": [0.0048, 0.048, 0.48, 4.3], "900 K": [0.0034, 0.034, 0.34, 3.1]}, "conductivity_over_relaxation_time_by_axis_1e18_per_ohm_m_s": {"a": {"300 K": [0.0072, 0.072, 0.7, 5.9], "600 K": [0.0044, 0.044, 0.43, 3.9], "900 K": [0.0031, 0.031, 0.3, 2.8]}, "c": {"300 K": [0.0097, 0.097, 0.94, 7.8], "600 K": [0.0057, 0.057, 0.57, 5.1], "900 K": [0.004, 0.04, 0.4, 3.7]}}, "fermi_level_below_the_valence_band_top_eV": {"300 K": [-0.14, -0.08, -0.01, 0.06], "600 K": [-0.36, -0.24, -0.12, 0.01], "900 K": [-0.6, -0.42, -0.24, -0.05]}, "conductivity_mass_in_electron_masses": {"300 K": [3.5, 3.5, 3.6, 4.3], "600 K": [5.8, 5.8, 5.9, 6.5], "900 K": [8.3, 8.3, 8.4, 9.1]}, "seebeck_mass_in_electron_masses": {"300 K": [5.2, 5.3, 5.5, 6.4], "600 K": [5.2, 5.2, 5.2, 5.0], "900 K": [4.1, 4.1, 4.1, 3.8]}, "highest_power_factor_over_relaxation_time_1e10_W_per_m_K2_s": {"300 K": 16, "600 K": 18, "900 K": 15}, "doping_at_that_power_factor_per_cm3": {"300 K": 1e+21, "600 K": 1e+21, "900 K": 1e+21}, "seebeck_coefficient_at_that_power_factor_microvolt_per_K": {"300 K": 155, "600 K": 205, "900 K": 221}, "gap_of_these_bands_eV": 5.85}, "structure": {"cell": {"a": 5.38, "c": 14.779}, "sites": [["Ca", "3a", 0, 0, 0], ["Se", "3b", 0, 0, 0.5], ["F", "18f", 0.03, 0.385, 0.2432]], "relaxed_in": "r²SCAN", "starting_structure": "a calculated one, made by putting other elements into a structure from the Materials Project or the Crystallography Open Database and relaxing it with the learned potential PET-OMat"}, "ground_state": {"method": "r²SCAN", "program": "dft", "energy_above_hull_meV_per_atom": 114, "magnetic_order": "none"}, "notes_on_the_results": {"notes": ["The bands are r²SCAN's, corrected by a fit to HSE06's own levels at 51 k-points. Near the edges the fit misses a point that is left out of it by about 1 meV, on average.", "The bands have a gap of 5.85 eV, against a gap of 4.84 eV in r²SCAN with spin–orbit coupling.", "Within 0.3 eV of their top, the valence bands have maxima at the zone-boundary point k = (0, 0, 1.5) (one valley) and at the zone-boundary point k = (0.5, 0, 0.5) (3 valleys, 0.05 eV lower). Here k is in the reciprocal axes of the conventional cell. Valleys with a barrier of under 15 meV between them count as one.", "The highest power factor is sought among the dopings of 10¹⁷ to 10²¹ per cm³ that give the coefficient the carriers' own sign, and leave the Fermi level within 0.5 eV of the gap. At 300, 600 and 900 K it is still rising at one of those limits."]}, "run_times": {"this_property": ["r²SCAN+SOC single point with band energies, 2 runs (8 atoms, 98 k-points): 13 s (bands at 60 k-points) and 15 s (bands at 48 k-points) on 16 vCPUs (Intel Xeon).", "r²SCAN+SOC single point with band energies (8 atoms, 98 k-points, bands at 10 k-points): 18 s on 4 vCPUs (Intel Xeon).", "Gaussian-process model of a hybrid's correction to the bands, 3 runs: 1 s each on 4 vCPUs (AMD EPYC), summing to 3 s.", "HSE06+SOC single point with band energies, 2 runs (8 atoms, 50 k-points, light settings): 97 s (bands at 23 k-points) and 1.8 min (bands at 18 k-points) on 16 vCPUs (Intel Xeon).", "BoltzTraP2, band interpolation and Boltzmann transport (8 atoms, 4 bands, 80 irreducible k-points): 5 s on 4 vCPUs (AMD EPYC).", "BoltzTraP2, band interpolation and search for valleys (8 atoms, 4 bands, 80 irreducible k-points): 2 s on 4 vCPUs (AMD EPYC).", "Together these used 65 vCPU-minutes."]}}